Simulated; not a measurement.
{"formula": "Cr4GeSiC2", "space_group": "P-6m2", "property": "orbital make-up of the electronic states", "method": {"name": "r²SCAN, with Löwdin's projections of the states", "program": "our DFT code", "known_error": "In our tests on 61 crystals, our DFT code and VASP agreed within 0.05 eV on a centre and 1 point on a share nine times in ten, but another choice of orbitals often changes a share by 10 to 60% of itself, and typically moves a centre by 0.1 eV, or by 0.3 for an early metal's d and 0.7 for a metal's p."}, "notes": ["Our DFT code projects the states on free atoms' orbitals, made orthogonal by Löwdin's method, and our own script averages over energy, so counts and shares are approximate.", "A shell's centre is the mean energy of the middle 80% of its filled states, over all its element's atoms, and its marks are the means around their 10% and 90% points. Its count includes its share of the bonds, so a formally empty shell has one too.", "Energies are from the Fermi level, and states are counted down to −17 eV. A shell may have gaps between its marks, so its centre is a mean and needn't be a level. Weight in a distant band can pull a mark far out, and the centre too.", "Densities of states are of both spins, and are converged to about 5%, except beside narrow peaks and in dips. Those at the Fermi level are averaged over about 0.1 eV, so beside a steep edge they take in its tail.", "The rest of the states lies in shells that aren't named, such as most elements' outer s, or in no orbital, as between the atoms. Most metals' empty p shells aren't projected on, so their neighbours' counts and shares take in part of that weight.", "The remaining notes are on the crystal's structure and ground state.", "r²SCAN puts the magnetic metals Cr, Fe and Co too low in energy beside many of their compounds, so one that has been made can seem unstable, most of all where that element is among its competing phases.", "r²SCAN can give a metal moments that are too large, or that the real one lacks, and can choose the wrong order."], "structure": {"cell": {"a": 2.96, "c": 11.92}, "sites": [["Cr", "2g", 0, 0, 0.3435], ["Cr", "2h", "1/3", "2/3", 0.1666], ["Ge", "1a", 0, 0, 0], ["Si", "1d", "1/3", "2/3", 0.5], ["C", "2i", "2/3", "1/3", 0.256]], "relaxed_in": "r²SCAN", "starting_structure": "a calculated one from the Open Quantum Materials Database"}, "values": {"filled_shells": {"Cr 3d": {"electrons_per_atom": 5.1, "centre_eV": -2.71, "lower_mark_eV": -6.6, "upper_mark_eV": -0.5}, "Ge 4s": {"electrons_per_atom": 1.4, "centre_eV": -9.1, "lower_mark_eV": -11.9, "upper_mark_eV": -4.3}, "Ge 4p": {"electrons_per_atom": 2.8, "centre_eV": -4.03, "lower_mark_eV": null, "upper_mark_eV": -1.4}, "Si 3p": {"electrons_per_atom": 2.7, "centre_eV": -3.99, "lower_mark_eV": null, "upper_mark_eV": -1.5}, "C 2p": {"electrons_per_atom": 3.3, "centre_eV": -4.74, "lower_mark_eV": -6.4, "upper_mark_eV": -2.5}}, "states_at_the_fermi_level_per_eV_per_atom": 0.62, "mean_states_per_eV_per_atom_in_ranges_from_the_fermi_level": {"−1.5 to 0 eV": 0.66, "−0.3 to 0 eV": 0.58, "0 to 0.3 eV": 0.55, "0 to 1.5 eV": 0.58}, "shares_at_the_fermi_level_percent": {"Cr 3d": 86, "Ge 4p": 5, "C 2p": 4, "Si 3p": 2, "the rest": 3}, "states_at_the_fermi_level_per_eV_per_atom_of_its_element": {"Cr 3d": 1.07, "Ge 4s": 0.013, "Ge 4p": 0.25, "Si 3p": 0.095, "C 2p": 0.11}}, "ground_state": {"method": "r²SCAN", "program": "our DFT code", "energy_above_hull_meV_per_atom": 45, "magnetic_order": "ferrimagnetic"}, "notes_on_the_results": {"notes": ["Part of Ge 4p lies far down, among the s bands, which pull its lower mark down to −8.9 eV, so that isn't given as a value.", "Part of Si 3p lies far down, among the s bands, which pull its lower mark down to −8.5 eV, so that isn't given as a value.", "Within 1.5 eV of the Fermi level the density of states, per eV and atom and averaged over about 0.1 eV, is highest (0.81) at −1.00 eV. Within 1.5 eV of the Fermi level it is lowest (0.36) at +0.90 eV."]}, "run_times": {"this_property": ["Our DFT code, r²SCAN single point with density of states (8 atoms, 588 k-points, 3,750-point k-mesh for the density of states, spin-polarised): 52 s on 16 vCPUs (Intel Xeon)."]}}